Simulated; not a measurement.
{"material": "amorphous Ti₀.₆Be₀.₄O₁.₁₆N₀.₂₉ on 4H-SiC", "family": "amorphous insulators on GaN and silicon carbide", "design": {"channel": "4H-SiC", "host": "Ti", "guest": "Be", "share": 0.4, "nitrogen": 0.2}, "what": "one periodic stack of amorphous Ti₀.₆Be₀.₄O₁.₁₆N₀.₂₉ and 4H-SiC(0001), with two interfaces", "formula": "Be18Ti27C120H24N16O60Si120", "method": "Quenched from the melt with the learned potential PET-MAD, and partly relaxed in r²SCAN with the channel's inner planes held. The barriers use this stack's line-up, HSE06 edges for the channel, and dielectric-dependent PBE0 edges for the vibrating glass. The channel is two mirrored halves, whose backs are capped with hydrogen and face each other across a gap.", "check_against_measurements": {"summary": "Barriers for holes were compared with 18 photoemission values from three groups, mostly of simple oxides on GaN. A change of insulator within one group's values was 0.63 eV off, against 1.03 eV for predicting no change, but among the metal oxides alone it was hardly better than predicting no change. Barriers for electrons failed the same check (1.6 eV off, no better than no change), and oxynitrides, the interface's own dipole and the other properties are unchecked.", "properties": {"barrier for holes": {"bar": "missed, with an error in a change of 0.63 eV, where 0.5 was allowed and predicting no change gives 1.03", "least_change_taken_as_resolved": "0.65 eV"}}, "failed": {"barrier for electrons": "an error in a change of 1.63 eV, against a bar of 0.50 and 1.60 for predicting no change"}}, "known_limit": "Against 12 measured cases on GaN and SiC, ten of this method's conduction edges were within about 0.8 eV, as often high as low. MgO's was about 3 eV too low, and that of an oxide of Al and Ti 1.5 eV too high. So a change in the barrier for electrons between insulators was no better than predicting none.", "caveats": ["By our own rule, a cell is partly crystallised if its cations' strongest Bragg peak is over half a perfect crystal's. Glassy ones have 0.15 to 0.4 of it, and some lie between.", "The hybrid's gaps of these glasses can miss those of real films by about 2 eV either way. Silica's is 9.9 eV against a measured 8.9 (Afanas'ev and Stesmans, 2000), and MgO's barriers on GaN are 2.3 eV for holes and 0.1 for electrons, against a measured 1.2 and 2.8 (Supardan and colleagues, 2019)."], "quench_ps": 14.7, "partly_crystallised": false, "strongest_bragg_peak_of_the_cations": 0.211, "barriers_ev": {"electrons": -0.745, "holes": 1.314}, "r2scan_gap_at_one_k_point_ev": 1.42, "largest_force_left_ev_angstrom": 0.207, "structure_from_learned_potential": {"lattice_angstrom": [[9.228, 5.328, 0.0], [-9.228, 5.328, 0.0], [0.0, 0.0, 42.732]], "sites_fractional": [["Si", 0.0004, 0.4998, 0.6433], ["Si", 0.1558, 0.8345, 0.6402], ["Si", 0.9998, 0.0042, 0.6431], ["Si", 0.1665, 0.3378, 0.6401], ["Si", 0.3265, 0.6716, 0.6407], ["Si", 0.3325, 0.1717, 0.643], ["Si", 0.4975, 0.5048, 0.6431], ["Si", 0.6623, 0.8384, 0.6403], ["Si", 0.4891, 0.9929, 0.6415], ["Si", 0.6682, 0.3302, 0.6436], ["Si", 0.829, 0.6707, 0.6425], ["Si", 0.8314, 0.1654, 0.6381], ["C", 0.1603, 0.6683, 0.626], ["C", 0.3284, 0.0026, 0.6272], ["C", 0.1661, 0.1699, 0.6272], ["C", 0.3326, 0.5052, 0.6266], ["C", 0.495, 0.8331, 0.6255], ["C", 0.5017, 0.3369, 0.629], ["C", 0.663, 0.6691, 0.6275], ["C", 0.8332, 0.9994, 0.6261], ["C", 0.6599, 0.1623, 0.6267], ["C", 0.8323, 0.5013, 0.6291], ["C", 0.9929, 0.8363, 0.6262], ["C", 0.999, 0.3351, 0.6259], ["Si", 0.1651, 0.6665, 0.5824], ["Si", 0.3327, 0.0009, 0.5828], ["Si", 0.1665, 0.1668, 0.5827], ["Si", 0.3337, 0.5012, 0.5825], ["Si", 0.4989, 0.8331, 0.5819], ["Si", 0.5006, 0.3339, 0.5835], ["Si", 0.6658, 0.6667, 0.5829], ["Si", 0.8338, 0.9993, 0.5821], ["Si", 0.6647, 0.1657, 0.5825], ["Si", 0.8335, 0.5004, 0.5836], ["Si", 0.9985, 0.8339, 0.5824], ["Si", 0.0003, 0.3343, 0.5821], ["C", 0.1667, 0.5, 0.5678], ["C", 0.3333, 0.8333, 0.5678], ["C", 0.1667, 1.0, 0.5678], ["C", 0.3333, 0.3333, 0.5678], ["C", 0.5, 0.6667, 0.5678], ["C", 0.5, 0.1667, 0.5678], ["C", 0.6667, 0.5, 0.5678], ["C", 0.8333, 0.8333, 0.5678], ["C", 0.6667, 1.0, 0.5678], ["C", 0.8333, 0.3333, 0.5678], ["C", 0.0, 0.6667, 0.5678], ["C", 0.0, 0.1667, 0.5678], ["Si", 0.1667, 0.5, 0.5235], ["Si", 0.3333, 0.8333, 0.5235], ["Si", 0.1667, 1.0, 0.5235], ["Si", 0.3333, 0.3333, 0.5235], ["Si", 0.5, 0.6667, 0.5235], ["Si", 0.5, 0.1667, 0.5235], ["Si", 0.6667, 0.5, 0.5235], ["Si", 0.8333, 0.8333, 0.5235], ["Si", 0.6667, 1.0, 0.5235], ["Si", 0.8333, 0.3333, 0.5235], ["Si", 0.0, 0.6667, 0.5235], ["Si", 0.0, 0.1667, 0.5235], ["C", 0.1667, 0.6667, 0.5087], ["C", 0.3333, 0.0, 0.5087], ["C", 0.1667, 0.1667, 0.5087], ["C", 0.3333, 0.5, 0.5087], ["C", 0.5, 0.8333, 0.5087], ["C", 0.5, 0.3333, 0.5087], ["C", 0.6667, 0.6667, 0.5087], ["C", 0.8333, 0.0, 0.5087], ["C", 0.6667, 0.1667, 0.5087], ["C", 0.8333, 0.5, 0.5087], ["C", 0.0, 0.8333, 0.5087], ["C", 0.0, 0.3333, 0.5087], ["Si", 0.1667, 0.6667, 0.4645], ["Si", 0.3333, 0.0, 0.4645], ["Si", 0.1667, 0.1667, 0.4645], ["Si", 0.3333, 0.5, 0.4645], ["Si", 0.5, 0.8333, 0.4645], ["Si", 0.5, 0.3333, 0.4645], ["Si", 0.6667, 0.6667, 0.4645], ["Si", 0.8333, 0.0, 0.4645], ["Si", 0.6667, 0.1667, 0.4645], ["Si", 0.8333, 0.5, 0.4645], ["Si", 0.0, 0.8333, 0.4645], ["Si", 0.0, 0.3333, 0.4645], ["C", 1.0, 0.5, 0.4499], ["C", 0.1667, 0.8333, 0.4499], ["C", 0.0, 0.0, 0.4499], ["C", 0.1667, 0.3333, 0.4499], ["C", 0.3333, 0.6667, 0.4499], ["C", 0.3333, 0.1667, 0.4499], ["C", 0.5, 0.5, 0.4499], ["C", 0.6667, 0.8333, 0.4499], ["C", 0.5, 1.0, 0.4499], ["C", 0.6667, 0.3333, 0.4499], ["C", 0.8333, 0.6667, 0.4499], ["C", 0.8333, 0.1667, 0.4499], ["Si", 1.0, 0.5, 0.4056], ["Si", 0.1667, 0.8333, 0.4056], ["Si", 0.0, 0.0, 0.4056], ["Si", 0.1667, 0.3333, 0.4056], ["Si", 0.3333, 0.6667, 0.4056], ["Si", 0.3333, 0.1667, 0.4056], ["Si", 0.5, 0.5, 0.4056], ["Si", 0.6667, 0.8333, 0.4056], ["Si", 0.5, 1.0, 0.4056], ["Si", 0.6667, 0.3333, 0.4056], ["Si", 0.8333, 0.6667, 0.4056], ["Si", 0.8333, 0.1667, 0.4056], ["C", 0.1667, 0.6667, 0.3909], ["C", 0.3333, 0.0, 0.3909], ["C", 0.1667, 0.1667, 0.3909], ["C", 0.3333, 0.5, 0.3909], ["C", 0.5, 0.8333, 0.3909], ["C", 0.5, 0.3333, 0.3909], ["C", 0.6667, 0.6667, 0.3909], ["C", 0.8333, 0.0, 0.3909], ["C", 0.6667, 0.1667, 0.3909], ["C", 0.8333, 0.5, 0.3909], ["C", 0.0, 0.8333, 0.3909], ["C", 0.0, 0.3333, 0.3909], ["H", 0.1667, 0.6667, 0.3658], ["H", 0.3333, 0.0, 0.3658], ["H", 0.1667, 0.1667, 0.3658], ["H", 0.3333, 0.5, 0.3658], ["H", 0.5, 0.8333, 0.3658], ["H", 0.5, 0.3333, 0.3658], ["H", 0.6667, 0.6667, 0.3658], ["H", 0.8333, 0.0, 0.3658], ["H", 0.6667, 0.1667, 0.3658], ["H", 0.8333, 0.5, 0.3658], ["H", 0.0, 0.8333, 0.3658], ["H", 0.0, 0.3333, 0.3658], ["Si", 0.0046, 0.5049, 0.9987], ["Si", 0.1679, 0.8394, 0.9998], ["Si", 0.0056, 0.003, 0.0007], ["Si", 0.1627, 0.3306, 0.9988], ["Si", 0.3333, 0.6736, 0.999], ["Si", 0.3387, 0.1738, 0.9998], ["Si", 0.5043, 0.5036, 0.0011], ["Si", 0.6651, 0.8332, 0.0006], ["Si", 0.5002, 0.0025, 0.0001], ["Si", 0.6673, 0.3329, 0.0003], ["Si", 0.8337, 0.673, 0.0004], ["Si", 0.8318, 0.1691, 0.0004], ["C", 0.1683, 0.6723, 0.0147], ["C", 0.3351, 0.0042, 0.0144], ["C", 0.1701, 0.1694, 0.0152], ["C", 0.3324, 0.503, 0.0125], ["C", 0.4999, 0.836, 0.0145], ["C", 0.5032, 0.3368, 0.0156], ["C", 0.6678, 0.6702, 0.0162], ["C", 0.8352, 0.0017, 0.0137], ["C", 0.6654, 0.1669, 0.0156], ["C", 0.835, 0.5035, 0.013], ["C", 0.0015, 0.8358, 0.0152], ["C", 0.9993, 0.3358, 0.0145], ["Si", 0.167, 0.6676, 0.0587], ["Si", 0.3336, 0.0007, 0.0587], ["Si", 0.1675, 0.1672, 0.0589], ["Si", 0.3327, 0.5005, 0.058], ["Si", 0.4996, 0.8336, 0.0589], ["Si", 0.5004, 0.3336, 0.0592], ["Si", 0.667, 0.6672, 0.0595], ["Si", 0.8338, 0.0003, 0.0586], ["Si", 0.6662, 0.1666, 0.0592], ["Si", 0.8337, 0.5005, 0.0582], ["Si", 0.0004, 0.8337, 0.0591], ["Si", 0.9999, 0.3339, 0.0585], ["C", 0.1667, 0.5, 0.0735], ["C", 0.3333, 0.8333, 0.0735], ["C", 0.1667, 1.0, 0.0735], ["C", 0.3333, 0.3333, 0.0735], ["C", 0.5, 0.6667, 0.0735], ["C", 0.5, 0.1667, 0.0735], ["C", 0.6667, 0.5, 0.0735], ["C", 0.8333, 0.8333, 0.0735], ["C", 0.6667, 1.0, 0.0735], ["C", 0.8333, 0.3333, 0.0735], ["C", 0.0, 0.6667, 0.0735], ["C", 0.0, 0.1667, 0.0735], ["Si", 0.1667, 0.5, 0.1178], ["Si", 0.3333, 0.8333, 0.1178], ["Si", 0.1667, 1.0, 0.1178], ["Si", 0.3333, 0.3333, 0.1178], ["Si", 0.5, 0.6667, 0.1178], ["Si", 0.5, 0.1667, 0.1178], ["Si", 0.6667, 0.5, 0.1178], ["Si", 0.8333, 0.8333, 0.1178], ["Si", 0.6667, 1.0, 0.1178], ["Si", 0.8333, 0.3333, 0.1178], ["Si", 0.0, 0.6667, 0.1178], ["Si", 0.0, 0.1667, 0.1178], ["C", 0.1667, 0.6667, 0.1326], ["C", 0.3333, 0.0, 0.1326], ["C", 0.1667, 0.1667, 0.1326], ["C", 0.3333, 0.5, 0.1326], ["C", 0.5, 0.8333, 0.1326], ["C", 0.5, 0.3333, 0.1326], ["C", 0.6667, 0.6667, 0.1326], ["C", 0.8333, 0.0, 0.1326], ["C", 0.6667, 0.1667, 0.1326], ["C", 0.8333, 0.5, 0.1326], ["C", 0.0, 0.8333, 0.1326], ["C", 0.0, 0.3333, 0.1326], ["Si", 0.1667, 0.6667, 0.1768], ["Si", 0.3333, 0.0, 0.1768], ["Si", 0.1667, 0.1667, 0.1768], ["Si", 0.3333, 0.5, 0.1768], ["Si", 0.5, 0.8333, 0.1768], ["Si", 0.5, 0.3333, 0.1768], ["Si", 0.6667, 0.6667, 0.1768], ["Si", 0.8333, 0.0, 0.1768], ["Si", 0.6667, 0.1667, 0.1768], ["Si", 0.8333, 0.5, 0.1768], ["Si", 0.0, 0.8333, 0.1768], ["Si", 0.0, 0.3333, 0.1768], ["C", 1.0, 0.5, 0.1914], ["C", 0.1667, 0.8333, 0.1914], ["C", 0.0, 0.0, 0.1914], ["C", 0.1667, 0.3333, 0.1914], ["C", 0.3333, 0.6667, 0.1914], ["C", 0.3333, 0.1667, 0.1914], ["C", 0.5, 0.5, 0.1914], ["C", 0.6667, 0.8333, 0.1914], ["C", 0.5, 1.0, 0.1914], ["C", 0.6667, 0.3333, 0.1914], ["C", 0.8333, 0.6667, 0.1914], ["C", 0.8333, 0.1667, 0.1914], ["Si", 1.0, 0.5, 0.2357], ["Si", 0.1667, 0.8333, 0.2357], ["Si", 0.0, 0.0, 0.2357], ["Si", 0.1667, 0.3333, 0.2357], ["Si", 0.3333, 0.6667, 0.2357], ["Si", 0.3333, 0.1667, 0.2357], ["Si", 0.5, 0.5, 0.2357], ["Si", 0.6667, 0.8333, 0.2357], ["Si", 0.5, 1.0, 0.2357], ["Si", 0.6667, 0.3333, 0.2357], ["Si", 0.8333, 0.6667, 0.2357], ["Si", 0.8333, 0.1667, 0.2357], ["C", 0.1667, 0.6667, 0.2504], ["C", 0.3333, 0.0, 0.2504], ["C", 0.1667, 0.1667, 0.2504], ["C", 0.3333, 0.5, 0.2504], ["C", 0.5, 0.8333, 0.2504], ["C", 0.5, 0.3333, 0.2504], ["C", 0.6667, 0.6667, 0.2504], ["C", 0.8333, 0.0, 0.2504], ["C", 0.6667, 0.1667, 0.2504], ["C", 0.8333, 0.5, 0.2504], ["C", 0.0, 0.8333, 0.2504], ["C", 0.0, 0.3333, 0.2504], ["H", 0.1667, 0.6667, 0.2755], ["H", 0.3333, 0.0, 0.2755], ["H", 0.1667, 0.1667, 0.2755], ["H", 0.3333, 0.5, 0.2755], ["H", 0.5, 0.8333, 0.2755], ["H", 0.5, 0.3333, 0.2755], ["H", 0.6667, 0.6667, 0.2755], ["H", 0.8333, 0.0, 0.2755], ["H", 0.6667, 0.1667, 0.2755], ["H", 0.8333, 0.5, 0.2755], ["H", 0.0, 0.8333, 0.2755], ["H", 0.0, 0.3333, 0.2755], ["Ti", 0.0103, 0.8763, 0.8194], ["Be", 0.0351, 0.6609, 0.903], ["O", 0.5066, 0.7767, 0.728], ["O", 0.5214, 0.4912, 0.816], ["N", 0.4897, 0.5096, 0.6842], ["O", 0.0655, 0.7249, 0.8274], ["Ti", 0.7621, 0.3204, 0.7807], ["O", 0.6488, 0.8131, 0.9625], ["O", 0.2258, 0.5059, 0.7279], ["O", 0.3271, 0.4779, 0.8508], ["O", 0.1535, 0.4269, 0.8986], ["N", 0.105, 0.1111, 0.9086], ["Ti", 0.6702, 0.1901, 0.8679], ["Ti", 0.5081, 0.3456, 0.9362], ["Ti", 0.8877, 0.0502, 0.8774], ["N", 0.2612, 0.2819, 0.8006], ["O", 0.3192, 0.7676, 0.8502], ["O", 0.6573, 0.3127, 0.9621], ["Be", 0.476, 0.29, 0.7568], ["Be", 0.1676, 0.6004, 0.9436], ["O", 0.109, 0.5048, 0.8427], ["Be", 0.3831, 0.3496, 0.8304], ["N", 0.3248, 0.1837, 0.6841], ["Ti", 0.3881, 0.8599, 0.9269], ["O", 0.0474, 0.2256, 0.8547], ["O", 0.1267, 0.1176, 0.7332], ["Be", 0.2196, 0.8259, 0.8395], ["Ti", 0.0363, 0.4066, 0.7463], ["Be", 0.5643, 0.9121, 0.7003], ["N", 0.8175, 0.7405, 0.8061], ["Ti", 0.8311, 0.8142, 0.758], ["O", 0.3051, 0.98, 0.9097], ["Be", 0.9731, 0.7533, 0.6987], ["O", 0.9624, 0.2339, 0.7257], ["O", 0.3689, 0.1279, 0.7552], ["O", 0.8355, 0.2807, 0.8404], ["O", 0.6092, 0.3409, 0.7766], ["O", 0.9453, 0.9228, 0.8558], ["O", 0.0278, 0.5189, 0.9613], ["Ti", 0.624, 0.9668, 0.7628], ["O", 0.834, 0.7011, 0.9624], ["N", 0.1411, 0.8366, 0.68], ["N", 0.3355, 0.563, 0.7905], ["N", 0.9183, 0.4984, 0.8927], ["Be", 0.6961, 0.8008, 0.8144], ["O", 0.1778, 0.9195, 0.781], ["O", 0.9927, 0.7994, 0.734], ["O", 0.3227, 0.691, 0.9602], ["N", 0.6842, 0.6485, 0.7427], ["O", 0.02, 0.487, 0.6814], ["Be", 0.8754, 0.7916, 0.8805], ["Be", 0.444, 0.5924, 0.8228], ["O", 0.5616, 0.9833, 0.9066], ["Be", 0.3396, 0.9678, 0.7618], ["O", 0.6594, 0.3677, 0.849], ["O", 0.1913, 0.687, 0.9115], ["Be", 0.0865, 0.1628, 0.9443], ["Ti", 0.9675, 0.3649, 0.8768], ["Ti", 0.328, 0.6767, 0.7587], ["O", 0.0053, 0.7913, 0.9036], ["O", 0.8452, 0.3813, 0.7405], ["Ti", 0.1897, 0.1103, 0.7736], ["Ti", 0.1926, 0.0129, 0.7059], ["O", 0.687, 0.3087, 0.6814], ["Be", 0.1203, 0.7925, 0.7521], ["O", 0.8276, 0.6866, 0.6809], ["Ti", 0.0498, 0.5677, 0.8046], ["N", 0.5958, 0.2568, 0.9045], ["Be", 0.2909, 0.8312, 0.6937], ["Be", 0.3645, 0.4311, 0.7781], ["O", 0.3567, 0.192, 0.9617], ["Ti", 0.3625, 0.0865, 0.8703], ["Ti", 0.5295, 0.8788, 0.8618], ["O", 0.8346, 0.1579, 0.6757], ["O", 0.4267, 0.8859, 0.7739], ["Ti", 0.2745, 0.5985, 0.8751], ["O", 0.0266, 0.0119, 0.9621], ["O", 0.0164, 0.0166, 0.6819], ["O", 0.5586, 0.7452, 0.8359], ["O", 0.2698, 0.8864, 0.7285], ["N", 0.7331, 0.013, 0.851], ["O", 0.1854, 0.364, 0.6786], ["N", 0.8288, 0.1921, 0.8998], ["Ti", 0.7832, 0.2385, 0.7064], ["O", 0.4026, 0.3818, 0.7462], ["O", 0.6514, 0.8514, 0.6784], ["Ti", 0.3336, 0.3567, 0.7042], ["O", 0.8282, 0.9422, 0.7304], ["O", 0.5004, 0.9987, 0.9609], ["O", 0.8545, 0.5015, 0.8028], ["O", 0.0078, 0.0105, 0.792], ["O", 0.1417, 0.3036, 0.9617], ["O", 0.3711, 0.36, 0.9142], ["Ti", 0.2227, 0.2864, 0.8875], ["Ti", 0.1478, 0.3625, 0.8175], ["N", 0.1304, 0.6428, 0.765], ["O", 0.6522, 0.5342, 0.9157], ["Ti", 0.7031, 0.7109, 0.9366], ["O", 0.3, 0.6747, 0.679], ["O", 0.6459, 0.0626, 0.7229], ["N", 0.7076, 0.1268, 0.7887], ["O", 0.214, 0.9653, 0.8461], ["O", 0.8096, 0.1631, 0.9627], ["O", 0.7906, 0.8459, 0.9044], ["O", 0.3471, 0.2486, 0.8594], ["Be", 0.18, 0.5153, 0.6917], ["O", 0.7782, 0.637, 0.862], ["Ti", 0.1247, 0.9498, 0.928], ["Ti", 0.6812, 0.1619, 0.933], ["Ti", 0.7333, 0.4682, 0.8861], ["O", 0.6927, 0.8631, 0.7829], ["O", 0.4574, 0.9505, 0.6795], ["Ti", 0.7168, 0.5474, 0.822], ["Ti", 0.6221, 0.6928, 0.7088], ["Be", 0.7799, 0.1336, 0.8219], ["N", 0.0153, 0.3643, 0.7888], ["Be", 0.9648, 0.081, 0.7161], ["N", 0.4956, 0.045, 0.8521], ["O", 0.5309, 0.5086, 0.9635], ["O", 0.171, 0.8572, 0.9614], ["O", 0.4401, 0.73, 0.8969]]}, "structure_after_r2scan": {"lattice_angstrom": [[9.228, 5.328, 0.0], [-9.228, 5.328, 0.0], [0.0, 0.0, 42.732]], "sites_fractional": [["Si", 0.9999, 0.498, 0.6426], ["Si", 0.1583, 0.8333, 0.6412], ["Si", 0.9994, 0.0022, 0.642], ["Si", 0.1647, 0.335, 0.6383], ["Si", 0.3261, 0.6661, 0.6399], ["Si", 0.332, 0.1722, 0.6415], ["Si", 0.4989, 0.5043, 0.6418], ["Si", 0.6619, 0.8364, 0.6398], ["Si", 0.488, 0.9881, 0.6423], ["Si", 0.6657, 0.3264, 0.6432], ["Si", 0.8302, 0.6681, 0.6423], ["Si", 0.8317, 0.1647, 0.6379], ["C", 0.1609, 0.6673, 0.626], ["C", 0.3293, 0.0015, 0.6277], ["C", 0.1646, 0.1675, 0.626], ["C", 0.3325, 0.5021, 0.6255], ["C", 0.494, 0.83, 0.6253], ["C", 0.5023, 0.3359, 0.6282], ["C", 0.6653, 0.669, 0.6271], ["C", 0.8329, 0.9986, 0.626], ["C", 0.6591, 0.1591, 0.6269], ["C", 0.8309, 0.4982, 0.629], ["C", 0.9948, 0.834, 0.6265], ["C", 0.9976, 0.3336, 0.6251], ["Si", 0.1651, 0.6666, 0.5823], ["Si", 0.3329, 0.0004, 0.5829], ["Si", 0.1661, 0.1663, 0.5822], ["Si", 0.3338, 0.501, 0.582], ["Si", 0.4986, 0.8326, 0.5819], ["Si", 0.5009, 0.3338, 0.5831], ["Si", 0.6664, 0.6669, 0.5827], ["Si", 0.8338, 0.9992, 0.582], ["Si", 0.6643, 0.1648, 0.5826], ["Si", 0.8331, 0.4996, 0.5835], ["Si", 0.999, 0.8334, 0.5825], ["Si", 0.9998, 0.334, 0.5817], ["C", 0.1667, 0.5, 0.5678], ["C", 0.3333, 0.8333, 0.5678], ["C", 0.1667, 1.0, 0.5678], ["C", 0.3333, 0.3333, 0.5678], ["C", 0.5, 0.6667, 0.5678], ["C", 0.5, 0.1667, 0.5678], ["C", 0.6667, 0.5, 0.5678], ["C", 0.8333, 0.8333, 0.5678], ["C", 0.6667, 1.0, 0.5678], ["C", 0.8333, 0.3333, 0.5678], ["C", 0.0, 0.6667, 0.5678], ["C", 0.0, 0.1667, 0.5678], ["Si", 0.1667, 0.5, 0.5235], ["Si", 0.3333, 0.8333, 0.5235], ["Si", 0.1667, 1.0, 0.5235], ["Si", 0.3333, 0.3333, 0.5235], ["Si", 0.5, 0.6667, 0.5235], ["Si", 0.5, 0.1667, 0.5235], ["Si", 0.6667, 0.5, 0.5235], ["Si", 0.8333, 0.8333, 0.5235], ["Si", 0.6667, 1.0, 0.5235], ["Si", 0.8333, 0.3333, 0.5235], ["Si", 0.0, 0.6667, 0.5235], ["Si", 0.0, 0.1667, 0.5235], ["C", 0.1667, 0.6667, 0.5087], ["C", 0.3333, 0.0, 0.5087], ["C", 0.1667, 0.1667, 0.5087], ["C", 0.3333, 0.5, 0.5087], ["C", 0.5, 0.8333, 0.5087], ["C", 0.5, 0.3333, 0.5087], ["C", 0.6667, 0.6667, 0.5087], ["C", 0.8333, 0.0, 0.5087], ["C", 0.6667, 0.1667, 0.5087], ["C", 0.8333, 0.5, 0.5087], ["C", 0.0, 0.8333, 0.5087], ["C", 0.0, 0.3333, 0.5087], ["Si", 0.1667, 0.6667, 0.4645], ["Si", 0.3333, 0.0, 0.4645], ["Si", 0.1667, 0.1667, 0.4645], ["Si", 0.3333, 0.5, 0.4645], ["Si", 0.5, 0.8333, 0.4645], ["Si", 0.5, 0.3333, 0.4645], ["Si", 0.6667, 0.6667, 0.4645], ["Si", 0.8333, 0.0, 0.4645], ["Si", 0.6667, 0.1667, 0.4645], ["Si", 0.8333, 0.5, 0.4645], ["Si", 0.0, 0.8333, 0.4645], ["Si", 0.0, 0.3333, 0.4645], ["C", 1.0, 0.5, 0.4499], ["C", 0.1667, 0.8333, 0.4499], ["C", 0.0, 0.0, 0.4499], ["C", 0.1667, 0.3333, 0.4499], ["C", 0.3333, 0.6667, 0.4499], ["C", 0.3333, 0.1667, 0.4499], ["C", 0.5, 0.5, 0.4499], ["C", 0.6667, 0.8333, 0.4499], ["C", 0.5, 1.0, 0.4499], ["C", 0.6667, 0.3333, 0.4499], ["C", 0.8333, 0.6667, 0.4499], ["C", 0.8333, 0.1667, 0.4499], ["Si", 1.0, 0.5, 0.4056], ["Si", 0.1667, 0.8333, 0.4056], ["Si", 0.0, 0.0, 0.4056], ["Si", 0.1667, 0.3333, 0.4056], ["Si", 0.3333, 0.6667, 0.4056], ["Si", 0.3333, 0.1667, 0.4056], ["Si", 0.5, 0.5, 0.4056], ["Si", 0.6667, 0.8333, 0.4056], ["Si", 0.5, 1.0, 0.4056], ["Si", 0.6667, 0.3333, 0.4056], ["Si", 0.8333, 0.6667, 0.4056], ["Si", 0.8333, 0.1667, 0.4056], ["C", 0.1667, 0.6667, 0.3909], ["C", 0.3333, 0.0, 0.3909], ["C", 0.1667, 0.1667, 0.3909], ["C", 0.3333, 0.5, 0.3909], ["C", 0.5, 0.8333, 0.3909], ["C", 0.5, 0.3333, 0.3909], ["C", 0.6667, 0.6667, 0.3909], ["C", 0.8333, 0.0, 0.3909], ["C", 0.6667, 0.1667, 0.3909], ["C", 0.8333, 0.5, 0.3909], ["C", 0.0, 0.8333, 0.3909], ["C", 0.0, 0.3333, 0.3909], ["H", 0.1667, 0.6667, 0.3658], ["H", 0.3333, 0.0, 0.3658], ["H", 0.1667, 0.1667, 0.3658], ["H", 0.3333, 0.5, 0.3658], ["H", 0.5, 0.8333, 0.3658], ["H", 0.5, 0.3333, 0.3658], ["H", 0.6667, 0.6667, 0.3658], ["H", 0.8333, 0.0, 0.3658], ["H", 0.6667, 0.1667, 0.3658], ["H", 0.8333, 0.5, 0.3658], ["H", 0.0, 0.8333, 0.3658], ["H", 0.0, 0.3333, 0.3658], ["Si", 0.0066, 0.5014, 0.9985], ["Si", 0.1706, 0.8352, 0.0006], ["Si", 0.0063, 0.9991, 0.0011], ["Si", 0.164, 0.3265, 0.9987], ["Si", 0.3353, 0.6692, 0.0002], ["Si", 0.3387, 0.1703, 0.0006], ["Si", 0.5046, 0.5002, 0.0009], ["Si", 0.6668, 0.8299, 0.0004], ["Si", 0.5021, 0.001, 0.0016], ["Si", 0.6685, 0.3296, 0.0005], ["Si", 0.8356, 0.6696, 0.0009], ["Si", 0.8331, 0.1658, 0.0004], ["C", 0.1696, 0.6685, 0.015], ["C", 0.3359, 0.0017, 0.015], ["C", 0.1703, 0.1663, 0.0155], ["C", 0.3335, 0.499, 0.0127], ["C", 0.5021, 0.8336, 0.0148], ["C", 0.5042, 0.3346, 0.0157], ["C", 0.6685, 0.6666, 0.0159], ["C", 0.8361, 0.9985, 0.0137], ["C", 0.6679, 0.1651, 0.0159], ["C", 0.8369, 0.5006, 0.0129], ["C", 0.0034, 0.8326, 0.0153], ["C", 0.0009, 0.3327, 0.0142], ["Si", 0.1669, 0.6669, 0.0589], ["Si", 0.3336, 0.0004, 0.0591], ["Si", 0.1674, 0.1668, 0.0591], ["Si", 0.3328, 0.4995, 0.0582], ["Si", 0.5002, 0.8332, 0.059], ["Si", 0.5007, 0.3335, 0.0592], ["Si", 0.6669, 0.6665, 0.0594], ["Si", 0.8338, 0.9997, 0.0585], ["Si", 0.6667, 0.1664, 0.0594], ["Si", 0.834, 0.5, 0.0582], ["Si", 0.0007, 0.8331, 0.0592], ["Si", 0.0001, 0.3332, 0.0584], ["C", 0.1667, 0.5, 0.0735], ["C", 0.3333, 0.8333, 0.0735], ["C", 0.1667, 1.0, 0.0735], ["C", 0.3333, 0.3333, 0.0735], ["C", 0.5, 0.6667, 0.0735], ["C", 0.5, 0.1667, 0.0735], ["C", 0.6667, 0.5, 0.0735], ["C", 0.8333, 0.8333, 0.0735], ["C", 0.6667, 1.0, 0.0735], ["C", 0.8333, 0.3333, 0.0735], ["C", 0.0, 0.6667, 0.0735], ["C", 0.0, 0.1667, 0.0735], ["Si", 0.1667, 0.5, 0.1178], ["Si", 0.3333, 0.8333, 0.1178], ["Si", 0.1667, 1.0, 0.1178], ["Si", 0.3333, 0.3333, 0.1178], ["Si", 0.5, 0.6667, 0.1178], ["Si", 0.5, 0.1667, 0.1178], ["Si", 0.6667, 0.5, 0.1178], ["Si", 0.8333, 0.8333, 0.1178], ["Si", 0.6667, 1.0, 0.1178], ["Si", 0.8333, 0.3333, 0.1178], ["Si", 0.0, 0.6667, 0.1178], ["Si", 0.0, 0.1667, 0.1178], ["C", 0.1667, 0.6667, 0.1326], ["C", 0.3333, 0.0, 0.1326], ["C", 0.1667, 0.1667, 0.1326], ["C", 0.3333, 0.5, 0.1326], ["C", 0.5, 0.8333, 0.1326], ["C", 0.5, 0.3333, 0.1326], ["C", 0.6667, 0.6667, 0.1326], ["C", 0.8333, 0.0, 0.1326], ["C", 0.6667, 0.1667, 0.1326], ["C", 0.8333, 0.5, 0.1326], ["C", 0.0, 0.8333, 0.1326], ["C", 0.0, 0.3333, 0.1326], ["Si", 0.1667, 0.6667, 0.1768], ["Si", 0.3333, 0.0, 0.1768], ["Si", 0.1667, 0.1667, 0.1768], ["Si", 0.3333, 0.5, 0.1768], ["Si", 0.5, 0.8333, 0.1768], ["Si", 0.5, 0.3333, 0.1768], ["Si", 0.6667, 0.6667, 0.1768], ["Si", 0.8333, 0.0, 0.1768], ["Si", 0.6667, 0.1667, 0.1768], ["Si", 0.8333, 0.5, 0.1768], ["Si", 0.0, 0.8333, 0.1768], ["Si", 0.0, 0.3333, 0.1768], ["C", 1.0, 0.5, 0.1914], ["C", 0.1667, 0.8333, 0.1914], ["C", 0.0, 0.0, 0.1914], ["C", 0.1667, 0.3333, 0.1914], ["C", 0.3333, 0.6667, 0.1914], ["C", 0.3333, 0.1667, 0.1914], ["C", 0.5, 0.5, 0.1914], ["C", 0.6667, 0.8333, 0.1914], ["C", 0.5, 1.0, 0.1914], ["C", 0.6667, 0.3333, 0.1914], ["C", 0.8333, 0.6667, 0.1914], ["C", 0.8333, 0.1667, 0.1914], ["Si", 1.0, 0.5, 0.2357], ["Si", 0.1667, 0.8333, 0.2357], ["Si", 0.0, 0.0, 0.2357], ["Si", 0.1667, 0.3333, 0.2357], ["Si", 0.3333, 0.6667, 0.2357], ["Si", 0.3333, 0.1667, 0.2357], ["Si", 0.5, 0.5, 0.2357], ["Si", 0.6667, 0.8333, 0.2357], ["Si", 0.5, 1.0, 0.2357], ["Si", 0.6667, 0.3333, 0.2357], ["Si", 0.8333, 0.6667, 0.2357], ["Si", 0.8333, 0.1667, 0.2357], ["C", 0.1667, 0.6667, 0.2504], ["C", 0.3333, 0.0, 0.2504], ["C", 0.1667, 0.1667, 0.2504], ["C", 0.3333, 0.5, 0.2504], ["C", 0.5, 0.8333, 0.2504], ["C", 0.5, 0.3333, 0.2504], ["C", 0.6667, 0.6667, 0.2504], ["C", 0.8333, 0.0, 0.2504], ["C", 0.6667, 0.1667, 0.2504], ["C", 0.8333, 0.5, 0.2504], ["C", 0.0, 0.8333, 0.2504], ["C", 0.0, 0.3333, 0.2504], ["H", 0.1667, 0.6667, 0.2755], ["H", 0.3333, 0.0, 0.2755], ["H", 0.1667, 0.1667, 0.2755], ["H", 0.3333, 0.5, 0.2755], ["H", 0.5, 0.8333, 0.2755], ["H", 0.5, 0.3333, 0.2755], ["H", 0.6667, 0.6667, 0.2755], ["H", 0.8333, 0.0, 0.2755], ["H", 0.6667, 0.1667, 0.2755], ["H", 0.8333, 0.5, 0.2755], ["H", 0.0, 0.8333, 0.2755], ["H", 0.0, 0.3333, 0.2755], ["Ti", 0.0088, 0.8345, 0.8214], ["Be", 0.0452, 0.6345, 0.9041], ["O", 0.5134, 0.7609, 0.7276], ["O", 0.5308, 0.4514, 0.8154], ["N", 0.4952, 0.513, 0.6826], ["O", 0.0512, 0.6709, 0.8278], ["Ti", 0.7359, 0.2793, 0.7758], ["O", 0.6533, 0.8063, 0.9622], ["O", 0.2217, 0.4789, 0.7259], ["O", 0.3308, 0.435, 0.8469], ["O", 0.1637, 0.3946, 0.8969], ["N", 0.1129, 0.0904, 0.9094], ["Ti", 0.6732, 0.1672, 0.8666], ["Ti", 0.5111, 0.3346, 0.9382], ["Ti", 0.8798, 0.0117, 0.8768], ["N", 0.2674, 0.2399, 0.7982], ["O", 0.3206, 0.7282, 0.8484], ["O", 0.6553, 0.306, 0.9625], ["Be", 0.4456, 0.2274, 0.7437], ["Be", 0.1762, 0.5858, 0.9443], ["O", 0.1142, 0.4621, 0.8418], ["Be", 0.3872, 0.3137, 0.8288], ["N", 0.3214, 0.1898, 0.6822], ["Ti", 0.372, 0.8556, 0.9324], ["O", 0.0478, 0.1856, 0.8547], ["O", 0.0965, 0.0522, 0.7356], ["Be", 0.2093, 0.7713, 0.8381], ["Ti", 0.0362, 0.356, 0.747], ["Be", 0.5598, 0.8948, 0.7004], ["N", 0.8163, 0.7061, 0.8059], ["Ti", 0.8271, 0.7593, 0.7574], ["O", 0.2965, 0.9639, 0.9103], ["Be", 0.9763, 0.7283, 0.6998], ["O", 0.9633, 0.1873, 0.727], ["O", 0.3366, 0.0616, 0.7409], ["O", 0.8451, 0.2545, 0.8409], ["O", 0.5793, 0.2678, 0.762], ["O", 0.9503, 0.8878, 0.857], ["O", 0.0332, 0.5134, 0.961], ["Ti", 0.621, 0.9383, 0.7633], ["O", 0.8374, 0.6961, 0.9626], ["N", 0.1484, 0.8362, 0.6819], ["N", 0.3466, 0.5238, 0.7857], ["N", 0.9302, 0.4702, 0.8921], ["Be", 0.7036, 0.7772, 0.8108], ["O", 0.1821, 0.879, 0.7803], ["O", 0.9775, 0.7285, 0.7361], ["O", 0.3281, 0.683, 0.9612], ["N", 0.6691, 0.6105, 0.7425], ["O", 0.0186, 0.4883, 0.6806], ["Be", 0.8785, 0.7611, 0.8823], ["Be", 0.4502, 0.5526, 0.8177], ["O", 0.5336, 0.9292, 0.9101], ["Be", 0.3242, 0.9106, 0.7577], ["O", 0.6691, 0.3422, 0.8513], ["O", 0.2047, 0.6681, 0.9117], ["Be", 0.1031, 0.1556, 0.9453], ["Ti", 0.9733, 0.3316, 0.8776], ["Ti", 0.3235, 0.6452, 0.7579], ["O", 0.006, 0.7595, 0.9049], ["O", 0.8556, 0.3515, 0.7394], ["Ti", 0.1818, 0.0578, 0.7738], ["Ti", 0.1977, 0.019, 0.7029], ["O", 0.6736, 0.2967, 0.6816], ["Be", 0.1085, 0.7242, 0.7521], ["O", 0.8329, 0.68, 0.6808], ["Ti", 0.0243, 0.5025, 0.8067], ["N", 0.6082, 0.2309, 0.9051], ["Be", 0.286, 0.8008, 0.6946], ["Be", 0.3569, 0.3825, 0.7739], ["O", 0.3546, 0.1874, 0.9623], ["Ti", 0.3569, 0.0433, 0.8688], ["Ti", 0.5313, 0.8348, 0.8579], ["O", 0.838, 0.1623, 0.6757], ["O", 0.4276, 0.8542, 0.7753], ["Ti", 0.2872, 0.5622, 0.8726], ["O", 0.0304, 0.0037, 0.9627], ["O", 0.0187, 0.013, 0.6807], ["O", 0.5574, 0.7126, 0.8285], ["O", 0.2577, 0.7855, 0.7312], ["N", 0.7365, 0.9764, 0.8483], ["O", 0.179, 0.3589, 0.6765], ["N", 0.8212, 0.1524, 0.8987], ["Ti", 0.7652, 0.2218, 0.7055], ["O", 0.3839, 0.3335, 0.7415], ["O", 0.6505, 0.8483, 0.6775], ["Ti", 0.3355, 0.3685, 0.7015], ["O", 0.8203, 0.8751, 0.7245], ["O", 0.4998, 0.998, 0.9625], ["O", 0.8257, 0.4493, 0.7999], ["O", 0.0153, 0.9764, 0.7958], ["O", 0.1492, 0.2986, 0.9612], ["O", 0.3875, 0.3373, 0.9098], ["Ti", 0.2293, 0.2544, 0.8856], ["Ti", 0.1477, 0.3129, 0.8174], ["N", 0.1176, 0.5844, 0.77], ["O", 0.6676, 0.5153, 0.9182], ["Ti", 0.6994, 0.6931, 0.9376], ["O", 0.2983, 0.6619, 0.6783], ["O", 0.6449, 0.0426, 0.7238], ["N", 0.7029, 0.1006, 0.7893], ["O", 0.2114, 0.9136, 0.8453], ["O", 0.8115, 0.1563, 0.9626], ["O", 0.7943, 0.8239, 0.9043], ["O", 0.3455, 0.2042, 0.8569], ["Be", 0.1718, 0.5042, 0.6906], ["O", 0.7816, 0.6087, 0.8642], ["Ti", 0.1135, 0.9258, 0.9288], ["Ti", 0.6776, 0.1307, 0.9323], ["Ti", 0.7427, 0.4418, 0.8892], ["O", 0.7181, 0.8539, 0.7801], ["O", 0.455, 0.9401, 0.6802], ["Ti", 0.7213, 0.5184, 0.8249], ["Ti", 0.6448, 0.6955, 0.7088], ["Be", 0.7897, 0.1101, 0.8209], ["N", 0.0136, 0.3076, 0.7897], ["Be", 0.9538, 0.0342, 0.7158], ["N", 0.5008, 0.0135, 0.8526], ["O", 0.5272, 0.5023, 0.9626], ["O", 0.1816, 0.8474, 0.9617], ["O", 0.4672, 0.6777, 0.8868]]}, "definitions": "The barrier for holes is the channel's valence edge less the insulator's, and that for electrons is the insulator's conduction edge less the channel's. By our own rule, the glass's valence edge passes over one filled level for every 20 anions, which in oxides usually puts it 0.2 to 0.7 eV under the highest, and with nitrogen can put it further. Its conduction edge passes over up to as many empty levels that are spread over fewer than ten atoms.", "run_times": ["r²SCAN and HSE06 on the channel's crystal (8 atoms): 8 s on 16 vCPUs (Intel Xeon).", "melt, quench and vibrations of the glass with PET-MAD, 6 runs (118 atoms): 3,501 to 4,304 s each on 4 vCPUs (AMD EPYC).", "r²SCAN relaxation of the glass in the DFT code, 6 runs (118 atoms): 172 to 465 s each on 16 vCPUs (AMD EPYC, Intel Xeon).", "levels of the glass in the DFT code, once with HSE06 and twice with dielectric-dependent PBE0, 6 runs (118 atoms): 264 to 665 s each on 16 vCPUs (AMD EPYC, Intel Xeon).", "melt and quench of the insulator on the channel with PET-MAD, 10 runs (289 atoms): 731 to 1,767 s each on 16 vCPUs (AMD EPYC, Intel Xeon).", "r²SCAN relaxation of the stack in the DFT code, 10 runs (385 atoms): 224 to 395 s each on 16 vCPUs (Intel Xeon)."]}